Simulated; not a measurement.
{"formula": "SrLa2Rh2", "space_group": "C2/m", "property": "electric field gradients and quadrupole couplings", "method": {"name": "r²SCAN", "program": "dft", "known_error": "In our tests on 74 crystals, 83 quadrupole couplings of various elements lay typically 10% from the measured ones, and within 25% four times in five, though small ones can be far off."}, "notes": ["The gradients are for atoms at rest. Vzz is the tensor's principal value of largest size. A coupling is the size of eQVzz/h, for the isotope's tabulated quadrupole moment Q (Stone, IAEA, INDC(NDS)-0833, 2021). A site's number counts its element's sites in the structure's order."], "caution": "Some of these results are doubtful; see the notes after them.", "values": {"sites": {"Sr": {"Vzz_1e21_V_per_m2": 6.77, "asymmetry": 0.75, "isotope": "87Sr", "quadrupole_coupling_size_MHz": 50.0, "highest_NQR_line_MHz": 7.93}, "La1": {"Vzz_1e21_V_per_m2": 4.12, "asymmetry": 0.0, "Vzz_axis": "at 52° to its shortest bond (to Rh)", "isotope": "139La", "quadrupole_coupling_size_MHz": 20.5, "highest_NQR_line_MHz": 4.39}, "La2": {"Vzz_1e21_V_per_m2": -3.05, "asymmetry": 0.43, "Vzz_axis": "along b", "isotope": "139La", "quadrupole_coupling_size_MHz": 15.2, "highest_NQR_line_MHz": 3.19}, "Rh1": {"Vzz_1e21_V_per_m2": -7.35, "asymmetry": 0.69}, "Rh2": {"Vzz_1e21_V_per_m2": -8.36, "asymmetry": 0.69}}}, "structure": {"cell": {"a": 15.833, "b": 4.272, "c": 9.506, "beta": 104.59}, "sites": [["Sr", "4i", 0.0315, 0, 0.2952], ["La", "4i", 0.2988, 0, 0.3665], ["La", "4i", 0.3489, 0, 0.9828], ["Rh", "4i", 0.1708, 0, 0.8232], ["Rh", "4i", 0.3254, 0, 0.684]], "relaxed_in": "r²SCAN", "starting_structure": "a calculated one from the Alexandria database"}, "ground_state": {"method": "r²SCAN", "program": "dft", "energy_above_hull_meV_per_atom": 61, "magnetic_order": "none"}, "notes_on_the_results": {"notes": ["At Sr, Rh1 and Rh2, a coarser mesh of k-points may change the gradient by up to a quarter, or by 0.04 × 10²¹ V/m² where it is small."]}, "run_times": {"this_property": ["r²SCAN single point with electric field gradients, 2 runs (10 atoms): 23 s (750 k-points) and 43 s (1,536 k-points) on 16 vCPUs (AMD EPYC)."]}}